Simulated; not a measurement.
{"formula": "BiV3O9", "space_group": "C222_1", "property": "Seebeck coefficient against doping and temperature", "of": {"carriers": "electrons"}, "method": {"name": "Boltzmann equation at a constant relaxation time, on HSE06's bands with spin–orbit coupling, as our own script fitted them to its levels and r²SCAN's", "program": "The DFT code and BoltzTraP2 26.3.1", "known_error": "In our only tests with gaps over 1 eV in r²SCAN, on three oxides and TiCoSb, whose gaps reach 2.2 eV, it fell short of all 14 measured coefficients, typically by a third."}, "notes": ["BoltzTraP2 interpolated the bands from 59 k-points that symmetry leaves distinct, and misses further points near the edges by about 4 meV.", "Each mass is that of one parabolic band with as many electrons and the same conductivity or Seebeck coefficient.", "The values without an axis are for grains of all orientations side by side.", "While one sign of carrier conducts, the coefficient depends on how the relaxation time changes with energy, and not on its length. The second set of values has scattering in proportion to the density of states, which in doped crystals missed measurements by more, nearly always falling short, and sometimes had the wrong sign.", "Doping only moves the Fermi level in the static crystal's bands, which is crude at 10²¹ per cm³. Phonon drag and polarons are left out, and whether the crystal can be so doped or so heated isn't calculated.", "The remaining notes are on the crystal's structure and ground state.", "With spin–orbit coupling a gap in r²SCAN is usually too narrow, so it needn't be nearer the real one than the gap without."], "caution": "Some of these results are doubtful; see the notes after them.", "structure": {"cell": {"a": 8.997, "b": 11.779, "c": 7.521}, "sites": [["Bi", "4a", 0.1235, 0, 0], ["V", "4a", 0.7429, 0, 0], ["V", "8c", 0.0279, 0.3239, 0.468], ["O", "4b", 0, 0.3719, 0.25], ["O", "8c", 0.0147, 0.186, 0.4767], ["O", "8c", 0.1265, 0.3884, 0.9262], ["O", "8c", 0.1513, 0.0259, 0.6783], ["O", "8c", 0.1939, 0.3729, 0.5366]], "relaxed_in": "r²SCAN", "starting_structure": "a calculated one from the Alexandria database"}, "values": {"net_doping_per_cm3": [1e+18, 1e+19, 1e+20, 1e+21], "seebeck_coefficient_microvolt_per_K": {"300 K": [-736, -537, -339, -137], "600 K": [-773, -574, -375, -173], "900 K": [-794, -595, -396, -195]}, "seebeck_coefficient_with_scattering_by_density_of_states_microvolt_per_K": {"300 K": [-731, -533, -339, -165], "600 K": [-790, -592, -393, -192], "900 K": [-805, -606, -408, -204]}, "seebeck_coefficient_by_axis_microvolt_per_K": {"a": {"300 K": [-717, -518, -320, -118], "600 K": [-774, -576, -377, -182], "900 K": [-811, -613, -415, -219]}, "b": {"300 K": [-704, -506, -308, -115], "600 K": [-765, -567, -368, -172], "900 K": [-794, -596, -397, -198]}, "c": {"300 K": [-746, -547, -348, -144], "600 K": [-774, -575, -376, -172], "900 K": [-791, -593, -394, -191]}}, "conductivity_over_relaxation_time_1e18_per_ohm_m_s": {"300 K": [0.0026, 0.026, 0.26, 2.3], "600 K": [0.002, 0.02, 0.2, 1.8], "900 K": [0.0016, 0.016, 0.16, 1.5]}, "conductivity_over_relaxation_time_by_axis_1e18_per_ohm_m_s": {"a": {"300 K": [0.00087, 0.0086, 0.085, 0.69], "600 K": [0.00059, 0.0059, 0.059, 0.53], "900 K": [0.0005, 0.005, 0.05, 0.47]}, "b": {"300 K": [0.0013, 0.013, 0.13, 0.94], "600 K": [0.00083, 0.0083, 0.082, 0.72], "900 K": [0.00066, 0.0066, 0.066, 0.6]}, "c": {"300 K": [0.0058, 0.058, 0.57, 5.4], "600 K": [0.0045, 0.045, 0.45, 4.1], "900 K": [0.0036, 0.036, 0.36, 3.3]}}, "fermi_level_above_the_conduction_band_bottom_eV": {"300 K": [-0.17, -0.11, -0.05, 0.02], "600 K": [-0.38, -0.26, -0.14, -0.01], "900 K": [-0.6, -0.42, -0.24, -0.05]}, "conductivity_mass_in_electron_masses": {"300 K": [11, 11, 11, 12], "600 K": [14, 14, 14, 16], "900 K": [18, 18, 18, 19]}, "seebeck_mass_in_electron_masses": {"300 K": [6.5, 6.5, 6.4, 5.4], "600 K": [4.3, 4.3, 4.3, 3.8], "900 K": [3.4, 3.4, 3.4, 3.1]}, "highest_power_factor_over_relaxation_time_1e10_W_per_m_K2_s": {"300 K": 4.9, "600 K": 5.5, "900 K": 5.6}, "doping_at_that_power_factor_per_cm3": {"300 K": 5e+20, "600 K": 8e+20, "900 K": 1e+21}, "seebeck_coefficient_at_that_power_factor_microvolt_per_K": {"300 K": -192, "600 K": -194, "900 K": -195}, "gap_of_these_bands_eV": 3.79}, "ground_state": {"method": "r²SCAN", "program": "dft", "energy_above_hull_meV_per_atom": 45, "magnetic_order": "none"}, "notes_on_the_results": {"notes": ["The electrons are so heavy that they may hop rather than move in bands, which the calculation assumes.", "The bands are r²SCAN's, corrected by a fit to HSE06's own levels at 50 k-points. Near the edges the fit misses a point that is left out of it by about 12 meV, on average.", "The bands have a gap of 3.79 eV, against a gap of 2.75 eV in r²SCAN with spin–orbit coupling.", "Within 0.3 eV of their bottom, the conduction bands have minima at the zone-boundary point k = (0, 1, 0.5) (one valley), at the zone-boundary point k = (0, 1, 0) (one valley, in one spin–orbit branch, 0.09 eV higher), at a point near k = (0, 1, 0.21) (2 valleys, in one spin–orbit branch, 0.14 eV higher), at the zone-boundary point k = (0, 0, 0.5) (one valley, in one spin–orbit branch, 0.15 eV higher) and further off at other points. Here k is in the reciprocal axes of the conventional cell. Near the valence band's top the fit misses one of HSE06's own levels by 30 meV. Valleys with a barrier of under 15 meV between them count as one. Where the coupling parts the spins, a valley that is named for a point may lie beside it.", "The highest power factor is sought among the dopings of 10¹⁷ to 10²¹ per cm³ that give the coefficient the carriers' own sign, and leave the Fermi level within 0.5 eV of the gap. At 900 K it is still rising at one of those limits.", "The remaining notes are on the crystal's structure and ground state.", "Without spin–orbit coupling, a wide gap in r²SCAN of an oxide of Bi is typically within about 10% of the measured edge of absorption."]}, "run_times": {"this_property": ["r²SCAN+SOC single point with band energies, 4 runs (26 atoms, 3×3×3 k-mesh): from 22 s (bands at 8 k-points) to 82 s (bands at 67 k-points) on 16 vCPUs, summing to 4.2 min.", "Gaussian-process model of a hybrid's correction to the bands, 4 runs: 1 to 4 s each on 4 vCPUs, summing to 11 s.", "HSE06+SOC single point with band energies, 7 runs (26 atoms, 3×3×3 k-mesh, bands at 6 k-points, light settings): 4.7 to 9.2 min each on 16 vCPUs, summing to 44 min.", "BoltzTraP2, band interpolation and Boltzmann transport (26 atoms, 50 bands, 59 irreducible k-points): 11 s on 4 vCPUs (AMD EPYC).", "BoltzTraP2, band interpolation and search for valleys (26 atoms, 50 bands, 59 irreducible k-points): 3 s on 4 vCPUs (AMD EPYC).", "Together these used 13 vCPU-hours."]}}